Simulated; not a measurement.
{"formula": "LaY3Ag4", "space_group": "P4/mmm", "property": "relaxed structure and formation energy", "method": {"name": "r²SCAN", "program": "dft", "known_error": "On alloys and other crystals with few anions or none in our tests, it missed measured formation enthalpies by 0.05 eV per atom and volumes by 1.5% on average. Its competing phases and elements may have used any of our builds. Put on one zero, their energies agreed within 0.13 meV per atom in nine of ten, but about one magnetic run in fifty ended in another state."}, "notes": ["A learned potential took the relaxation's first steps, and DFT finished it. No distortion of lower symmetry was looked for, except any that an order of spins or orbitals brings, so the crystal may be unstable against one.", "The hull is built from a list of measured and predicted phases of these elements, in the same method. Most of those were relaxed by a learned potential and then loosely by DFT, which in a few left the potential's cell as it was.", "In our tests the cohesive energies of 22 transition metals missed by 0.4 eV per atom on average, and a compound carries its elements' errors in proportion.", "The states at the Fermi level are averaged over about 0.1 eV.", "A label such as Y1 counts that element's sites, in the structure's order.", "The formation energy is relative to double hcp La, hcp Y (ferromagnetic in r²SCAN, unlike the real metal; the moments lower that metal by about 40 meV per Y atom) and fcc Ag."], "structure": {"cell": {"a": 5.198, "c": 7.351}, "sites": [["La", "1a", 0, 0, 0], ["Y", "1b", 0, 0, 0.5], ["Y", "1c", 0.5, 0.5, 0], ["Y", "1d", 0.5, 0.5, 0.5], ["Ag", "4i", 0, 0.5, 0.2646]], "relaxed_in": "r²SCAN", "before_relaxation": {"source": "a calculated one from the Alexandria database", "space_group": "P4/mmm", "cell": {"a": 5.226, "c": 7.379}, "sites": [["La", "1a", 0, 0, 0], ["Y", "1b", 0, 0, 0.5], ["Y", "1c", 0.5, 0.5, 0], ["Y", "1d", 0.5, 0.5, 0.5], ["Ag", "4i", 0, 0.5, 0.263]]}}, "values": {"formation_energy_eV_per_atom": -0.296, "energy_above_hull_meV_per_atom": 14, "cohesive_energy_eV_per_atom": 3.77, "band_gap_eV": 0.0, "states_at_fermi_level_per_eV_per_atom": 0.65, "unenhanced_sommerfeld_coefficient_mJ_per_K2_per_mol_of_atoms": 1.52, "density_g_per_cm3": 7.0, "volume_Å3_per_atom": 24.82, "magnetic_order": "none", "dimensions_of_bonding": 3, "is_polar": false, "nearest_neighbours_Å": {"Y–Ag": 3.12, "La–Ag": 3.25}, "neighbours": {"La": "8 Ag at 3.25 Å and 6 Y at 3.68 Å", "Y1": "8 Ag at 3.12 Å, 4 Y at 3.68 Å and 2 La at 3.68 Å", "Y2": "8 Ag at 3.25 Å, 4 La at 3.68 Å and 2 Y at 3.68 Å", "Y3": "8 Ag at 3.12 Å and 6 Y at 3.68 Å", "Ag": "6 Y (4 at 3.12 and 2 at 3.25 Å), 2 La at 3.25 Å and 5 Ag (1 at 3.46 and 4 at 3.68 Å)"}, "lowest_mixture_of_other_formulas": [{"formula": "YAg", "space_group": "Pm-3m", "share_of_atoms": 0.75, "formation_energy_eV_per_atom": -0.323, "structure_is_from": "the Materials Project"}, {"formula": "LaAg", "space_group": "Pnma", "share_of_atoms": 0.25, "formation_energy_eV_per_atom": -0.268, "structure_is_by_analogy": true}], "energy_above_that_mixture_meV_per_atom": 14}, "notes_on_the_results": {"notes": ["Another structure of this formula, one built by analogy with a form of Y₃ScAg₄, in space group P4/mmm too but with its atoms arranged differently, lies 10 meV per atom below the crystal. That structure has a formation energy of −0.306 eV per atom and 24.6 Å³ per atom, and is listed with 8 atoms in its primitive cell. On its own mesh of k-points, that structure's gap is zero in r²SCAN.", "No lower state came from starting with parallel spins."]}, "run_times": {"relaxation_and_ground_state": ["The learned potential PET-MAD, first guess at the structure, which DFT may not use (8 atoms): 10 s on 4 vCPUs (AMD EPYC).", "r²SCAN single point, 5 runs (8 atoms): from 7 s (150 k-points, light settings) to 15 s (490 k-points) on 4 vCPUs, summing to 55 s.", "r²SCAN relaxation (8 atoms, 245 k-points, 5 steps): 18 s on 4 vCPUs (Intel Xeon).", "r²SCAN single point with band energies (8 atoms, 216 k-points, bands at 123 k-points): 19 s on 4 vCPUs (AMD EPYC).", "Together these used 6.8 vCPU-minutes."]}}